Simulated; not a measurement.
{"formula": "NaBr·2H2O", "space_group": "P2_1/c", "property": "point defect", "of": {"defect": "interstitial Na"}, "method": {"name": "HSE06 supercell at one k-point, with the atoms held where r²SCAN+rVV10 left them after a search in PBEsol, and corrected for its size", "program": "VASP 6.6.1, with our DFT code for the band gap and the permittivities, and pydefect 0.10.1 for the correction"}, "notes": ["Charges from +1 to −1 were calculated, in a supercell of 96 atoms whose images lie 10.3 Å apart. There, at one mean-value k-point, away from Γ, VASP relaxed seven defect structures with PBEsol, and then, with r²SCAN+rVV10, the best at each charge that the defect held. A relaxation stops, often at its first step in the second functional, once it is predicted to gain under 4 meV more in the first or 8 meV in the second, and that gain is counted. One that runs out of steps may have up to 50 meV left. The size correction (after Kumagai and Oba) uses a static permittivity of 4.0 to 5.4 by axis.", "Only its likeliest places were calculated, so a lower one may have been missed. Only the nearest neighbours are listed, so longer bonds may be left out.", "The remaining notes are on the crystal's structure and ground state.", "The gap in r²SCAN+rVV10 is typically 20 to 30% too narrow, by our tests."], "caution": "Some of these results are doubtful; see the notes after them.", "values": {"host_band_gap_eV": 5.74, "stable_charges": [1, 0], "further_charges_may_be_stable": true, "transition_levels": [{"charges": "+1/0", "above_valence_band_eV": null, "below_conduction_band_eV": null}]}, "structure": {"cell": {"a": 6.553, "b": 10.271, "c": 6.637, "beta": 115.31}, "sites": [["Na", "4e", 0.0099, 0.1674, 0.4533], ["O", "4e", 0.2073, 0.6851, 0.8303], ["O", "4e", 0.2211, 0.0115, 0.7234], ["H", "4e", 0.2183, 0.5969, 0.7807], ["H", "4e", 0.2434, 0.0405, 0.8714], ["H", "4e", 0.3609, 0.7036, 0.9373], ["H", "4e", 0.3707, 0.5135, 0.2392], ["Br", "4e", 0.2948, 0.1195, 0.2182]], "relaxed_in": "r²SCAN+rVV10", "starting_structure": "a calculated one from the Materials Project"}, "ground_state": {"method": "r²SCAN+rVV10", "program": "our DFT code", "energy_above_hull_meV_per_atom": 0, "magnetic_order": "none"}, "notes_on_the_results": {"notes": ["VASP then ran HSE06 on two of the defect's structures and on the perfect cell, with the atoms held. Those are the states that were stable in r²SCAN or might become so, and the hybrid hasn't tested any other charge. The valence-band top is the perfect cell's highest level, moved by r²SCAN's step from its k-point to the true top, and the gap of 5.7 eV is HSE06's by our DFT code.", "As the Fermi level rises through the gap, the defect's charge goes from +1 to 0. (+1/0) isn't settled: at a charge of 0, no state was found that holds its electron, but with a calculated band mass of 0.43 free-electron masses that would be bound too tightly for a hydrogen-like model. It isn't known whether the defect can turn negative.", "Counting from the valence-band top, the study from r²SCAN+rVV10's energies, in the same gap, has (+1/0) not settled.", "At a charge of +1, it has 4 O at 2.36 to 2.74 Å, 7 H at 2.65 to 2.81 Å and 2 Br at 2.85 to 2.99 Å, and 2 H atoms have moved 1.3 to 1.5 Å off their sites.", "In HSE06 some of the charge is in a band at a charge of 0, so that state is left out.", "These further numbers aren't settled. A state at a charge of 0 isn't counted, since some of the charge is in a band. If it is counted, then by HSE06's own states, at +1 and 0, (+1/0) lies 0.06 eV inside the conduction band. The energy of so spread an electron depends on the cell. At its one k-point, the perfect crystal's lowest empty level lies 0.52 eV above the conduction-band bottom, and the electron gains up to 0.11 eV by exchange with itself.", "HSE06 often makes so wide a gap too narrow, by a few tenths of an eV or, in the widest, by over 2 eV, so levels may lie further from one edge or both than is given, and one just inside the true gap may be missed."], "on_the_method": {"known_error": "This sort of defect wasn't checked systematically, but donors' levels deeper than 0.1 eV were 0.3 eV from measured ones on average, and anion vacancies' 0.5 eV."}}, "run_times": {"this_property": ["Our DFT code, r²SCAN single point (32 atoms, 24 k-points): 12 s on 4 vCPUs (AMD EPYC).", "Our DFT code, r²SCAN single point (32 atoms, 96 k-points): 10 s on 16 vCPUs (AMD EPYC).", "Our DFT code, r²SCAN single point with band energies, 3 runs (32 atoms, 24 k-points): from 6 s (bands at 20 k-points) to 9 s (bands at 86 k-points) on 16 vCPUs (AMD EPYC), summing to 23 s.", "Our DFT code, HSE06 single point with band energies (32 atoms, 20 k-points, bands at 2 k-points): 92 s on 16 vCPUs (Intel Xeon).", "Our DFT code, r²SCAN single point with band energies (32 atoms, 48 k-points, bands at 4 k-points): 5 s on 16 vCPUs (AMD EPYC).", "Our DFT code, r²SCAN DFPT Γ-point phonons, permittivity and Born charges with their ground state (32 atoms, 24 k-points, further k-points of its own for the field's response): 45 s on 16 vCPUs (Intel Xeon).", "pydefect, finite-size charge corrections, 7 runs: 2 to 3 s each on 4 vCPUs, summing to 15 s.", "Its runs, timed or not, include those on the perfect crystal, and the semilocal search for the defect's structures."]}}